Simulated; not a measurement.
{"formula": "MnTa2Se6", "space_group": "C2/m", "property": "surface energy and work function", "of": {"face": "(1 0 -1)", "termination": "Se, with Se at 1.59 Å, Ta at 1.90 Å and Se at 2.91 Å beneath it as cut"}, "method": {"name": "r²SCAN+rVV10 on a slab", "program": "dft"}, "notes": ["The cut isn't flat, but goes round some atoms.", "The cut breaks 4.1 Ta–Se (2.58 Å) and 4.1 Ta–Ta (3.32 Å) bonds per nm², for the two new faces together.", "The slab is bare and stoichiometric. A learned potential (PET-OMat) chose its cut and starting positions, from which r²SCAN+rVV10 relaxed it.", "The values leave out spin–orbit coupling.", "The remaining notes are on the crystal's structure and ground state.", "Without a U, r²SCAN+rVV10 can turn an insulating sulfide or selenide with moments into a metal, as r²SCAN did GaV₄S₈ in our tests, though most such metals had no gap in HSE06 either.", "r²SCAN+rVV10 can give a metal moments that are too large, or that the real one lacks, and can choose the wrong order."], "caution": "Some of these results are doubtful; see the notes after them.", "structure": {"cell": {"a": 13.77, "b": 3.522, "c": 8.551, "beta": 107.68}, "sites": [["Mn", "2a", 0, 0, 0], ["Ta", "4i", 0.3281, 0, 0.6508], ["Se", "4i", 0.132, 0, 0.5432], ["Se", "4i", 0.1893, 0, 0.1365], ["Se", "4i", 0.4772, 0, 0.1928]], "relaxed_in": "r²SCAN+rVV10", "starting_structure": "a calculated one from the Alexandria database", "slab": {"atoms": 27, "thickness_A": 12.2, "surface_cell": {"a": 3.52, "b": 13.83, "gamma": 90.0}}}, "values": {"surface_energy_J_per_m2": null, "work_function_eV": null}, "ground_state": {"method": "r²SCAN+rVV10", "program": "dft", "energy_above_hull_meV_per_atom": 30, "magnetic_order": "ferromagnetic", "kind_of_order_is_decided_in_this_method": false}, "notes_on_the_results": {"notes": ["The slab, or the cell that it's set against, may not have kept the crystal's state of spins and orbitals. So its figures are unreliable, and none is given as a value.", "The remaining notes are on the crystal's structure and ground state.", "The magnetic order is undecided, since the lowest states are too close to rank with confidence."], "on_the_method": {"known_error": "None applies, since it gives no value."}}, "run_times": {"this_property": ["The learned potential PET-OMat, first guess at the structure, which DFT may not use (9 atoms): 10 s on 4 vCPUs (AMD EPYC).", "The learned potential PET-OMat, screening and relaxations of candidate slabs, 3 runs (at most 96 atoms): from 1.8 min (1 face) to 5.4 min (15 faces) on 16 vCPUs, summing to 9.8 min.", "r²SCAN+rVV10 relaxation in a fixed cell, 3 runs (spin-polarised, cell with vacuum): from 84 s (18 atoms, 44 k-points, 4 steps) to 4.1 min (36 atoms, 33 k-points, 14 steps) on 16 vCPUs, summing to 8.6 min.", "r²SCAN+rVV10 single point, 6 runs (spin-polarised): from 42 s (9 atoms, 1,056 k-points) to 2.4 min (9 atoms, 1,216 k-points) on 16 vCPUs, summing to 7.6 min.", "Together these used 7.0 vCPU-hours.", "These runs were for 3 cuts of its faces together."]}}